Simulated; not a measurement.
{"formula": "V7S8", "space_group": "P-1", "property": "band gap", "method": {"name": "HSE06, without phonons or spin–orbit coupling", "program": "dft", "known_error": "In our tests on 44 magnetic insulators of 3d metals, HSE06 missed the measured gap, mostly an edge of absorption, by 0.7 eV on average, and was usually too wide."}, "notes": ["The least direct gap is taken within one spin.", "HSE06 can open a false gap in a magnetic chalcogenide, pnictide or intermetallic compound of V, Cr, Fe, Co or Ni that is really a metal, or make a real gap far too wide: in one of our tests three times the measured one.", "Coordinates of k are in the reciprocal axes of the conventional cell.", "The remaining notes are on the crystal's structure and ground state.", "A non-collinear magnetic order, of which none was calculated, may be lower.", "r²SCAN can give a metal moments that are too large, or that the real one lacks, and can choose the wrong order.", "r²SCAN's large moments on V made several metals' volumes over 5% too large in our tests."], "caution": "The crystal's structure or ground state is in some doubt; see the notes after the results.", "values": {"band_gap_eV": 0.73, "gap_type": "indirect", "valence_top_at": "zone-boundary point k = (0.5, 0, 0.5)", "conduction_bottom_at": "zone-boundary point k = (0, 0, 0.5)", "least_direct_gap_eV": 0.91, "least_direct_gap_at": "zone-boundary point k = (0.5, 0, 0.5)"}, "structure": {"cell": {"a": 6.925, "b": 7.015, "c": 6.731, "alpha": 58.68, "beta": 75.11, "gamma": 60.7}, "sites": [["V", "1a", 0, 0, 0], ["V", "1c", 0, 0.5, 0], ["V", "1d", 0.5, 0, 0], ["V", "2i", -0.0053, 0.7317, 0.498], ["V", "2i", 0.4914, 0.259, 0.4848], ["S", "2i", 0.1669, 0.0392, 0.2588], ["S", "2i", 0.1694, 0.549, 0.2385], ["S", "2i", 0.334, 0.9603, 0.7484], ["S", "2i", 0.3326, 0.4561, 0.7438]], "relaxed_in": "r²SCAN", "starting_structure": "a calculated one from the Alexandria database"}, "ground_state": {"method": "r²SCAN", "program": "dft", "energy_above_hull_meV_per_atom": 8, "band_gap_eV": 0.0, "magnetic_order": "ferrimagnetic", "kind_of_order_is_decided_in_this_method": false}, "notes_on_the_results": {"notes": ["Both edges belong to the majority spin.", "The structure was relaxed as a metal's, since r²SCAN leaves it no gap.", "The remaining notes are on the crystal's structure and ground state.", "The magnetic order is undecided, since the lowest states are too close to rank with confidence.", "In its magnetic order, a distortion shifts atoms by up to 0.04 Å, which is averaged out in the structure that is given.", "The ground state's bands, in r²SCAN, touch or overlap only slightly, and that functional can close a real gap."]}, "run_times": {"this_property": ["HSE06 single point (15 atoms, 4×4×4 k-mesh, spin-polarised): 81 s on 16 vCPUs (AMD EPYC).", "PBEsol+U single point, 2 runs (15 atoms, 18 k-points, spin-polarised): 15 to 18 s each on 4 vCPUs (AMD EPYC).", "PBEsol+U search for the lowest filling of the orbitals (15 atoms, 18 k-points, spin-polarised, light settings): 48 s on 4 vCPUs (AMD EPYC).", "HSE06 single point (15 atoms, 4×4×4 k-mesh, spin-polarised): 11 min on 16 vCPUs (AMD EPYC).", "HSE06 single point with band energies (15 atoms, 4×4×4 k-mesh, bands at 7 k-points, spin-polarised): 2.3 min on 16 vCPUs (AMD EPYC).", "Together these used 3.9 vCPU-hours."]}}